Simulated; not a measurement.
{"formula": "RbNaTeBr6", "space_group": "P312", "property": "orbital make-up of the electronic states", "method": {"name": "r²SCAN+rVV10, with Löwdin's projections of the states", "program": "our DFT code", "known_error": "In our tests on 61 crystals, our DFT code and VASP agreed within 0.05 eV on a centre and 1 point on a share nine times in ten, but another choice of orbitals often changes a share by 10 to 60% of itself, and typically moves a centre by 0.1 eV, or by 0.3 for an early metal's d and 0.7 for a metal's p."}, "notes": ["Our DFT code projects the states on free atoms' orbitals, made orthogonal by Löwdin's method, and our own script averages over energy, so counts and shares are approximate.", "A shell's centre is the mean energy of the middle 80% of its filled states, over all its element's atoms, and its marks are the means around their 10% and 90% points. Its count includes its share of the bonds, so a formally empty shell has one too.", "Energies are from the valence-band top, and states are counted down to −17 eV. A shell may have gaps between its marks, so its centre is a mean and needn't be a level. Weight in a distant band can pull a mark far out, and the centre too.", "The shares of the highest filled and the lowest empty state are means over any states that are degenerate with them. Those within 0.3 eV can differ, since a flatter band nearby can outweigh that state.", "The rest of the states lies in shells that aren't named, such as most elements' outer s, or in no orbital, as between the atoms. Most metals' empty p shells aren't projected on, so their neighbours' counts and shares take in part of that weight.", "These states are calculated without spin–orbit coupling, which would split Br 4p, Rb 4p and Te 5p.", "The remaining notes are on the crystal's structure and ground state.", "The gap of a halide in r²SCAN+rVV10 is typically 25 to 35% too narrow, by our tests.", "With spin–orbit coupling a gap in r²SCAN+rVV10 is usually too narrow, so it needn't be nearer the real one than the gap without."], "structure": {"cell": {"a": 7.349, "c": 7.115}, "sites": [["Rb", "1a", 0, 0, 0], ["Na", "1d", "1/3", "2/3", 0.5], ["Te", "1f", "2/3", "1/3", 0.5], ["Br", "6l", 0.382, 0.0201, 0.7245]], "relaxed_in": "r²SCAN+rVV10", "starting_structure": "a calculated one from the Alexandria database"}, "values": {"filled_shells": {"Rb 4p": {"electrons_per_atom": 6.0, "centre_eV": -9.23, "lower_mark_eV": -9.3, "upper_mark_eV": -9.2}, "Te 5s": {"electrons_per_atom": 2.0, "centre_eV": -10.59, "lower_mark_eV": -14.8, "upper_mark_eV": -1.8}, "Te 5p": {"electrons_per_atom": 2.8, "centre_eV": null, "lower_mark_eV": null, "upper_mark_eV": -4.0}, "Br 4p": {"electrons_per_atom": 5.5, "centre_eV": -1.22, "lower_mark_eV": -3.2, "upper_mark_eV": -0.4}}, "shares_within_0.3_eV_of_the_valence_band_top_percent": {"Br 4p": 85, "Te 5s": 14, "the rest": 1}, "shares_within_0.3_eV_of_the_conduction_band_bottom_percent": {"Te 5p": 49, "Br 4p": 42, "the rest": 9}, "shares_of_the_highest_filled_state_percent": {"Br 4p": 84, "Te 5s": 15, "the rest": 1}, "shares_of_the_lowest_empty_state_percent": {"Te 5p": 49, "Br 4p": 41, "the rest": 10}}, "ground_state": {"method": "r²SCAN+rVV10", "program": "our DFT code", "energy_above_hull_meV_per_atom": 55, "magnetic_order": "none"}, "notes_on_the_results": {"notes": ["Part of Te 5p lies far down, among the s bands, which pull its lower mark down to −11.3 eV, and can pull its centre too, which comes out at −4.51 eV, so neither is given as a value.", "The highest energy at which Rb 4p holds most of the states is −9.12 eV, and the next band begins 4.95 eV above that."]}, "run_times": {"this_property": ["Our DFT code, r²SCAN+rVV10 single point with density of states (9 atoms, 4×4×4 k-mesh, 648-point k-mesh for the density of states): 29 s on 16 vCPUs (Intel Xeon)."]}}